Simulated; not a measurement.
{"series": "Ca through sheets with two chalcogen vacancies, one in each face and as close as they can be", "what_changes": "the sheet", "about": "These values are gathered from the members' own records, and the series may have further members that aren't given here. A pair of members is compared in the methods that have both. The methods disagree on it if two put it in opposite orders, each by more than any stated margin, and it's otherwise too close to tell if one is within that margin. Signs are counted likewise. A percentage is null where the mean size is within the margin. Agreement between methods doesn't show that they're right.", "quantities": [{"quantity": "the barrier for one neutral atom to pass through, from where it lands on the upper face (0 where it falls into the opening; a low one can hide a deep trap, as it leaves out the energy to get away), in eV", "methods_and_checks": ["Plane-wave PAW DFT in our DFT code, on a neutral, free-standing sheet. r²SCAN+rVV10 (in TaS₂ and NbS₂, rev-vdW-DF2) relaxed the minima and paths, which the learned potential PET-MAD-S 1.6 proposed, and the other functionals are single points at its structures. The barriers are unchecked, as we found no measured one for a metal's passage through a known opening. Against related measurements, mostly on supported sheets or bulk crystals, r²SCAN+rVV10 missed two of our marks. Taking a top under the free atom's energy plus 0.3 eV as passable, it gave 4 of 5 reported outcomes (3 of them inferred with DFT's help), but not the only one that was blocked, Au at bilayer silica. For K on graphene it gave a binding 46% (0.46 eV) stronger, and a height just over 7% lower, than those on graphite, against marks of 25% and 7%. It met our marks on 6 bond lengths in graphene's holes (1.2% off on average; 4 are EXAFS fits of N-doped carbon powders) and on adatoms' sites and magnetism (5 of 6 right, but not Co's site). The search can miss a lower path or minimum. A second one, with other random starts and twice the effort, moved 5 of 58 random cases' barriers by over 0.1 eV: one down by 0.4 eV (53%), and four up by 8 to 14%. Another learned potential led DFT to a barrier over 0.1 eV lower in 2 of 27 (by 4 to 5%), and to such a deeper minimum in 1 of 28 (by 7% of its binding). Cells about twice as large moved 10 barriers by 0.05 eV on average (1.5% of their mean, but 45% of the smallest), and their binding energies by up to 7%, though the cases that depend most on the k-mesh weren't among them. In 4 cases VASP, on the same structures, differed by up to 0.02 eV in the barrier (at most 8%) and up to 0.13 eV in the binding energy (29% of that one)."], "members": [{"member": "monolayer 1H-MoSe₂", "r²SCAN+rVV10": 3.59, "HSE06+rVV10": 2.99, "rev-vdW-DF2": 3.75, "RPBE": 3.97}, {"member": "monolayer 1H-MoS₂", "r²SCAN+rVV10": 6.03, "HSE06+rVV10": 5.58, "rev-vdW-DF2": 5.79, "RPBE": 6.21}, {"member": "monolayer 1H-MoTe₂", "note": "In r²SCAN+rVV10 the cell's moment is 0 μB at the upper landing and 2 at the top, so the barrier assumes that the spin changes freely on the way. In r²SCAN+rVV10 the opening holds the atom 2.0 eV more tightly than the perfect sheet does, so getting away costs more than passing.", "r²SCAN+rVV10": 1.03, "HSE06+rVV10": 0.79, "rev-vdW-DF2": 1.25, "RPBE": 1.19}, {"member": "monolayer 1H-NbS₂", "note": "A trap lies on the path, out of which the atom has to climb about 3.2 eV in rev-vdW-DF2, more than the barrier from above.", "rev-vdW-DF2": 2.67, "r²SCAN+rVV10": 2.79, "RPBE": 2.56}, {"member": "monolayer 1H-TaS₂", "note": "A trap lies on the path, out of which the atom has to climb about 3.6 eV in rev-vdW-DF2, more than the barrier from above.", "rev-vdW-DF2": 3.12, "r²SCAN+rVV10": 3.28, "RPBE": 3.19}, {"member": "monolayer 1H-WSe₂", "r²SCAN+rVV10": 4.34, "HSE06+rVV10": 4.07, "rev-vdW-DF2": 4.44, "RPBE": 4.74}, {"member": "monolayer 1H-WS₂", "r²SCAN+rVV10": 7.25, "HSE06+rVV10": 7.14, "rev-vdW-DF2": 7.07, "RPBE": 7.57}, {"member": "monolayer 1T-HfSe₂", "note": "In r²SCAN+rVV10 the cell's moment is 2 μB at the upper landing and 0 at the top, so the barrier assumes that the spin changes freely on the way. The finer k-mesh moved r²SCAN+rVV10's barrier from 1.32 to 1.64 eV, so it probably depends on the cell's size too. On that mesh the guest leaves a band partly filled, which at this coverage costs an energy that a lone atom wouldn't pay. ", "r²SCAN+rVV10": 1.64, "HSE06+rVV10": 1.61, "rev-vdW-DF2": 1.26, "RPBE": 1.66}, {"member": "monolayer 1T-HfS₂", "r²SCAN+rVV10": 2.17, "HSE06+rVV10": 2.24, "rev-vdW-DF2": 1.8, "RPBE": 1.88}, {"member": "monolayer 1T-PtSe₂", "note": "In r²SCAN+rVV10 the opening holds the atom 2.2 eV more tightly than the perfect sheet does, so getting away costs more than passing.", "r²SCAN+rVV10": 1.34, "HSE06+rVV10": 1.24, "rev-vdW-DF2": 1.35, "RPBE": 1.52}, {"member": "monolayer 1T-PtS₂", "r²SCAN+rVV10": 2.33, "HSE06+rVV10": 2.41, "rev-vdW-DF2": 2.31, "RPBE": 2.29}, {"member": "monolayer 1T-SnS₂", "note": "The finer k-mesh moved r²SCAN+rVV10's barrier from 2.16 to 2.46 eV, so it probably depends on the cell's size too.", "r²SCAN+rVV10": 2.46, "HSE06+rVV10": 2.4, "rev-vdW-DF2": 2.17, "RPBE": 1.73}]}, {"quantity": "the atom's binding energy in the deepest minimum that was found at the opening with the sheet's atoms in their places, from the free atom (positive where it binds), in eV", "methods_and_checks": ["Plane-wave PAW DFT in our DFT code, on a neutral, free-standing sheet. r²SCAN+rVV10 (in TaS₂ and NbS₂, rev-vdW-DF2) relaxed the minima and paths, which the learned potential PET-MAD-S 1.6 proposed, and the other functionals are single points at its structures. The barriers are unchecked, as we found no measured one for a metal's passage through a known opening. Against related measurements, mostly on supported sheets or bulk crystals, r²SCAN+rVV10 missed two of our marks. Taking a top under the free atom's energy plus 0.3 eV as passable, it gave 4 of 5 reported outcomes (3 of them inferred with DFT's help), but not the only one that was blocked, Au at bilayer silica. For K on graphene it gave a binding 46% (0.46 eV) stronger, and a height just over 7% lower, than those on graphite, against marks of 25% and 7%. It met our marks on 6 bond lengths in graphene's holes (1.2% off on average; 4 are EXAFS fits of N-doped carbon powders) and on adatoms' sites and magnetism (5 of 6 right, but not Co's site). The search can miss a lower path or minimum. A second one, with other random starts and twice the effort, moved 5 of 58 random cases' barriers by over 0.1 eV: one down by 0.4 eV (53%), and four up by 8 to 14%. Another learned potential led DFT to a barrier over 0.1 eV lower in 2 of 27 (by 4 to 5%), and to such a deeper minimum in 1 of 28 (by 7% of its binding). Cells about twice as large moved 10 barriers by 0.05 eV on average (1.5% of their mean, but 45% of the smallest), and their binding energies by up to 7%, though the cases that depend most on the k-mesh weren't among them. In 4 cases VASP, on the same structures, differed by up to 0.02 eV in the barrier (at most 8%) and up to 0.13 eV in the binding energy (29% of that one)."], "members": [{"member": "monolayer 1H-MoSe₂", "r²SCAN+rVV10": 3.59, "HSE06+rVV10": 3.52, "rev-vdW-DF2": 3.08, "RPBE": 2.51}, {"member": "monolayer 1H-MoS₂", "r²SCAN+rVV10": 3.9, "HSE06+rVV10": 3.82, "rev-vdW-DF2": 3.39, "RPBE": 2.83}, {"member": "monolayer 1H-MoTe₂", "r²SCAN+rVV10": 3.43, "HSE06+rVV10": 3.43, "rev-vdW-DF2": 2.97, "RPBE": 2.43}, {"member": "monolayer 1H-NbS₂", "note": "In rev-vdW-DF2 a minimum with an atom of the sheet out of its place lies 0.53 eV deeper.", "rev-vdW-DF2": 4.49, "r²SCAN+rVV10": 4.96, "RPBE": 3.98}, {"member": "monolayer 1H-TaS₂", "note": "In rev-vdW-DF2 a minimum with an atom of the sheet out of its place lies 0.42 eV deeper.", "rev-vdW-DF2": 4.36, "r²SCAN+rVV10": 4.85, "RPBE": 3.84}, {"member": "monolayer 1H-WSe₂", "r²SCAN+rVV10": 3.18, "HSE06+rVV10": 3.05, "rev-vdW-DF2": 2.7, "RPBE": 2.12}, {"member": "monolayer 1H-WS₂", "r²SCAN+rVV10": 3.42, "HSE06+rVV10": 3.28, "rev-vdW-DF2": 2.95, "RPBE": 2.37}, {"member": "monolayer 1T-HfSe₂", "note": "The finer k-mesh moved r²SCAN+rVV10's barrier from 1.32 to 1.64 eV, so it probably depends on the cell's size too. On that mesh the guest leaves a band partly filled, which at this coverage costs an energy that a lone atom wouldn't pay. ", "r²SCAN+rVV10": 3.14, "HSE06+rVV10": 2.92, "rev-vdW-DF2": 2.76, "RPBE": 2.4}, {"member": "monolayer 1T-HfS₂", "r²SCAN+rVV10": 3.33, "HSE06+rVV10": 3.11, "rev-vdW-DF2": 2.94, "RPBE": 2.57}, {"member": "monolayer 1T-PtSe₂", "r²SCAN+rVV10": 5.11, "HSE06+rVV10": 4.87, "rev-vdW-DF2": 4.53, "RPBE": 3.94}, {"member": "monolayer 1T-PtS₂", "r²SCAN+rVV10": 5.3, "HSE06+rVV10": 5.11, "rev-vdW-DF2": 4.69, "RPBE": 4.1}, {"member": "monolayer 1T-SnS₂", "note": "The finer k-mesh moved r²SCAN+rVV10's barrier from 2.16 to 2.46 eV, so it probably depends on the cell's size too.", "r²SCAN+rVV10": 4.85, "HSE06+rVV10": 4.57, "rev-vdW-DF2": 4.53, "RPBE": 3.97}]}]}